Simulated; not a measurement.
{"formula": "Na3Y2InO6", "space_group": "C2/m", "property": "electric field gradients and quadrupole couplings", "method": {"name": "r²SCAN", "program": "dft", "known_error": "In our tests on 74 crystals, 83 quadrupole couplings of various elements lay typically 10% from the measured ones, and within 25% four times in five, though small ones can be far off."}, "notes": ["The gradients are for atoms at rest. Vzz is the tensor's principal value of largest size. A coupling is the size of eQVzz/h, for the isotope's tabulated quadrupole moment Q (Stone, IAEA, INDC(NDS)-0833, 2021). A site's number counts its element's sites in the structure's order.", "Spin–orbit coupling is left out, which can move the gradients at and beside In. In our tests it moved some heavy elements' by next to nothing, and Bi's in Bi₂Se₃ by over half.", "The remaining notes are on the crystal's structure and ground state.", "The gap in r²SCAN is typically 20 to 30% too narrow, by our tests."], "structure": {"cell": {"a": 5.789, "b": 10.032, "c": 5.829, "beta": 109.2}, "sites": [["Na", "2a", 0, 0, 0], ["Na", "4g", 0, 0.3392, 0], ["Y", "4h", 0, 0.167, 0.5], ["In", "2d", 0, 0.5, 0.5], ["O", "4i", 0.2441, 0, 0.7139], ["O", "8j", 0.2348, 0.3366, 0.7153]], "relaxed_in": "r²SCAN", "starting_structure": "a calculated one from the Alexandria database"}, "values": {"sites": {"Na1": {"Vzz_1e21_V_per_m2": -0.53, "asymmetry": 0.79, "isotope": "23Na", "quadrupole_coupling_size_MHz": 1.32, "highest_NQR_line_MHz": 0.725}, "Na2": {"Vzz_1e21_V_per_m2": -0.43, "asymmetry": 0.2, "isotope": "23Na", "quadrupole_coupling_size_MHz": 1.08, "highest_NQR_line_MHz": 0.542}, "Y": {"Vzz_1e21_V_per_m2": 6.63, "asymmetry": 0.02}, "In": {"Vzz_1e21_V_per_m2": 3.89, "asymmetry": 0.07, "Vzz_axis": "at 59° to its shortest bond (to O)", "isotope": "115In", "quadrupole_coupling_size_MHz": 72.7, "highest_NQR_line_MHz": 12.1}, "O1": {"Vzz_1e21_V_per_m2": 4.42, "asymmetry": 0.05, "isotope": "17O", "quadrupole_coupling_size_MHz": 2.73, "highest_NQR_line_MHz": 0.82}, "O2": {"Vzz_1e21_V_per_m2": 4.4, "asymmetry": 0.08, "isotope": "17O", "quadrupole_coupling_size_MHz": 2.72, "highest_NQR_line_MHz": 0.816}}}, "ground_state": {"method": "r²SCAN", "program": "dft", "energy_above_hull_meV_per_atom": 30, "magnetic_order": "none"}, "notes_on_the_results": {"notes": ["By Löwdin's projections, In's p orbital along the axis of Vzz holds 0.43 electrons, and the two across it 0.43 each on average. These counts move charge from anions to cations, so they compare only between sites with like neighbours, and to about 0.03 electron. In our tests an imbalance of under 0.2 electron followed the gradient poorly."]}, "run_times": {"this_property": ["r²SCAN single point with electric field gradients (12 atoms, 294 k-points): 18 s on 4 vCPUs (Intel Xeon).", "r²SCAN single point (12 atoms, 294 k-points): 28 s on 4 vCPUs (Intel Xeon).", "Together these used 3.1 vCPU-minutes."]}}